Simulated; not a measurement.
{"formula": "SrCa2MgF8", "space_group": "P2/m", "property": "orbital make-up of the electronic states", "method": {"name": "r²SCAN, with Löwdin's projections of the states", "program": "our DFT code", "known_error": "In our tests on 61 crystals, our DFT code and VASP agreed within 0.05 eV on a centre and 1 point on a share nine times in ten, but another choice of orbitals often changes a share by 10 to 60% of itself, and typically moves a centre by 0.1 eV, or by 0.3 for an early metal's d and 0.7 for a metal's p."}, "notes": ["Our DFT code projects the states on free atoms' orbitals, made orthogonal by Löwdin's method, and our own script averages over energy, so counts and shares are approximate.", "A shell's centre is the mean energy of the middle 80% of its filled states, over all its element's atoms, and its marks are the means around their 10% and 90% points. Its count includes its share of the bonds, so a formally empty shell has one too.", "What a shell has below the lowest energy that is counted, as in the 2s bands of N, O and F, is left out, so its count can be short.", "Energies are from the valence-band top, and states are counted down to −12 eV. A shell may have gaps between its marks, so its centre is a mean and needn't be a level. Weight in a distant band can pull a mark far out, and the centre too.", "The shares of the highest filled and the lowest empty state are means over any states that are degenerate with them. Those within 0.3 eV can differ, since a flatter band nearby can outweigh that state.", "The empty d shells of Sr and Ca are projected on for the shares, and not for the counts.", "The d shells of Sr and Ca are wide enough to take in part of the neighbours' states, so their weight in the filled states can be too high.", "The remaining notes are on the crystal's structure and ground state.", "The gap of a halide in r²SCAN is typically 25 to 35% too narrow, by our tests."], "caution": "Some of these results are doubtful; see the notes after them.", "structure": {"cell": {"a": 3.954, "b": 7.514, "c": 5.381, "beta": 94.02}, "sites": [["Sr", "1a", 0, 0, 0], ["Ca", "2l", 0.5, 0.2653, 0.5], ["Mg", "1b", 0, 0.5, 0], ["F", "2m", 0.4894, 0, 0.7348], ["F", "2n", 0.4453, 0.5, 0.2298], ["F", "4o", 0.0318, 0.2783, 0.7549]], "relaxed_in": "r²SCAN", "starting_structure": "a calculated one from the Alexandria database"}, "values": {"filled_shells": {"F 2p": {"electrons_per_atom": 5.8, "centre_eV": -1.35, "lower_mark_eV": -2.4, "upper_mark_eV": -0.3}}, "shares_within_0.3_eV_of_the_valence_band_top_percent": {"F 2p": 98, "Ca 3d": 1, "the rest": 1}, "shares_within_0.3_eV_of_the_conduction_band_bottom_percent": {"Sr 4d": 4, "F 2p": 2, "Ca 3d": 1, "the rest": 93}, "shares_of_the_highest_filled_state_percent": {"F 2p": 99, "the rest": 1}, "shares_of_the_lowest_empty_state_percent": {"Sr 4d": 3, "Ca 3d": 1, "the rest": 96}}, "ground_state": {"method": "r²SCAN", "program": "our DFT code", "energy_above_hull_meV_per_atom": 81, "magnetic_order": "none"}, "notes_on_the_results": {"notes": ["The rest of the states lies in shells that aren't named, such as most elements' outer s, or in no orbital, as between the atoms. At the conduction-band bottom it is so large that the named shells are a poor description. Most metals' empty p shells aren't projected on, so their neighbours' counts and shares take in part of that weight."]}, "run_times": {"this_property": ["Our DFT code, r²SCAN single point with density of states, 2 runs (12 atoms, 140 k-points, 1,232-point k-mesh for the density of states): 21 to 23 s each on 16 vCPUs (AMD EPYC).", "Of these, the runs added for the analysis of the shells (methods run: r²SCAN) used 6.1 vCPU-minutes.", "Of these, the runs added for the analysis of the band edges (methods run: r²SCAN) used 5.6 vCPU-minutes.", "A calculation may also rest on runs that weren't added for it."]}}